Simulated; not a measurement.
{"formula": "BaWO4", "space_group": "I4_1/a", "property": "the optical frequencies, with the atoms that move in each", "method": {"name": "lattice dynamics at Γ, starting from the crystal as relaxed in r²SCAN+D3", "program": "our DFT code", "run_in": "r²SCAN+D3", "as_run": ["Our DFT code calculated the vibrations at Γ by perturbation theory in r²SCAN+D3, for the relaxed crystal."], "in_general": "The harmonic frequencies at the zone centre of the primitive cell are calculated in the ground state's own method and magnetic order, for a metal or an insulator. They leave out the longitudinal shift, anharmonicity and the rest of the zone, so they can't show that a crystal is stable. Against 15 or more crystals' measurements, r²SCAN's and HSE06's highest frequency was typically 2 or 3% off, more if soft. Our DFT code gives the force constants, or VASP the forces on displaced atoms, from which our own scripts take them. The scripts impose the crystal's symmetry and the acoustic sum rule, and find the modes."}, "notes": ["Our DFT code calculated the vibrations at Γ by perturbation theory in r²SCAN+D3, for the relaxed crystal."], "values": {"lowest_optical_vibration_at_Γ_in_cm⁻¹": 62, "highest_vibration_at_Γ_without_the_longitudinal_shift_in_cm⁻¹": 940}, "structure": {"origin_choice": 2, "cell": {"a": 5.623, "c": 12.616}, "sites": [["Ba", "4a", 0, 0.25, 0.125], ["W", "4b", 0, 0.25, 0.625], ["O", "16f", 0.1267, 0.0196, 0.704]], "relaxed_in": "r²SCAN+D3", "starting_structure": "a calculated one from the Materials Project"}, "notes_on_the_results": {"notes": ["Optical vibrations at Γ in cm⁻¹, each with the element that has the largest share of its kinetic energy: 62 (73% W), 78 (×2, 42% W), 103 (×2, 56% O), 104 (×2, 56% Ba), 120 (63% Ba), 136 (87% Ba), 138 (×2, 51% O), 160 (100% O), 199 (×2, 88% O), 207 (100% O), 267 (90% O), 304 (×2, 89% O), 332 (99% O), 333 (100% O), 349 (96% O), 354 (×2, 93% O), 381 (98% O), 389 (100% O), 802 (×2, 88% O), 809 (89% O), 814 (×2, 88% O), 836 (87% O), 940 (100% O), 940 (100% O). In a polar crystal these are the transverse frequencies.", "Each element's frequency in cm⁻¹, if one of its atoms moved in every primitive cell, all in step, with the other atoms held, as a root mean square over sites and directions: Ba 106, W 307 and O 521. The root mean square of all the frequencies at Γ, with the three acoustic ones as zero, is 446 cm⁻¹."]}, "run_times": {"this_calculation": ["Our DFT code, r²SCAN+D3 DFPT Γ-point phonons with their ground state (12 atoms, 4×4×4 k-mesh): 76 s on 16 vCPUs (AMD EPYC)."]}}